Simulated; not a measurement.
{"formula": "TaCoB2", "space_group": "Pnma", "property": "surface energy and work function", "of": {"face": "(0 0 1)", "termination": "B, with Ta at 0.31 Å beneath it as cut"}, "method": {"name": "r²SCAN on a slab", "program": "dft", "known_error": "In our r²SCAN tests, work functions were 0.2 eV too low on average and up to 0.7 (37 faces of 16 crystals), and five elements' mean surface energies within 21% of measurement; compounds' are untested."}, "notes": ["The slab has no spin, so any moment that Co would take up at the face is left out.", "The surface stress is rough: in our test on one face of a metal, it went from 0.8 to 1.9 N/m with the mesh and the thickness.", "The cut breaks 32.4 Ta–B (2.43 to 2.53 Å), 21.6 Ta–Co (2.70 Å) and 10.8 Co–B (2.02 Å) bonds per nm², for the two new faces together.", "The slab is bare and stoichiometric. A learned potential (PET-OMat) chose its cut and starting positions, from which r²SCAN relaxed it. A reconstruction may have been missed, and no other thickness was tried.", "The values leave out spin–orbit coupling.", "The remaining notes are on the crystal's structure and ground state.", "r²SCAN puts the magnetic metals Cr, Fe and Co too low in energy beside many of their compounds, so one that has been made can seem unstable, most of all where that element is among its competing phases."], "structure": {"cell": {"a": 5.902, "b": 3.141, "c": 8.107}, "sites": [["Ta", "4c", 0.1372, 0.25, 0.1325], ["Co", "4c", 0.4919, 0.25, 0.8863], ["B", "4c", 0.1641, 0.25, 0.8293], ["B", "4c", 0.232, 0.25, 0.4246]], "relaxed_in": "r²SCAN", "starting_structure": "a calculated one from the Materials Project", "slab": {"atoms": 32, "thickness_A": 16.2, "surface_cell": {"a": 3.14, "b": 5.9, "gamma": 90.0}}}, "values": {"surface_energy_J_per_m2": 3.04, "work_function_eV": 4.81, "tensile_surface_stress_averaged_over_directions_N_per_m": 4.3, "outer_atoms_move_out_from_slab_middle_A": {"B": -0.1}}, "ground_state": {"method": "r²SCAN", "program": "dft", "energy_above_hull_meV_per_atom": 18, "magnetic_order": "none"}, "notes_on_the_results": {"notes": ["The remaining notes are on the crystal's structure and ground state.", "The crystal lies 18 meV per atom above another structure of this formula, one from our own calculations in space group Pnma too but with its atoms arranged differently."]}, "run_times": {"this_property": ["The learned potential PET-OMat, first guess at the structure, which DFT may not use (16 atoms): 8 s on 4 vCPUs (Intel Xeon).", "The learned potential PET-OMat, screening and relaxations of candidate slabs, 5 runs: from 41 s (at most 112 atoms, 1 face) to 2.9 min (at most 112 atoms, 13 faces) on 16 vCPUs (AMD EPYC), summing to 7.7 min.", "r²SCAN relaxation in a fixed cell (32 atoms, 84 k-points, cell with vacuum, 5 steps): 2.2 min on 4 vCPUs (Intel Xeon 6975P-C).", "r²SCAN relaxation in a fixed cell, 2 runs (cell with vacuum): 32 s (32 atoms, 60 k-points, 6 steps) and 46 s (48 atoms, 48 k-points, 5 steps) on 16 vCPUs (AMD EPYC).", "r²SCAN single point, 2 runs: 88 s (16 atoms, 1,440 k-points) and 4.5 min (32 atoms, 180 k-points, cell with vacuum) on 4 vCPUs (Intel Xeon).", "r²SCAN single point, 4 runs: from 17 s (16 atoms, 1,386 k-points) to 62 s (48 atoms, 108 k-points, cell with vacuum) on 16 vCPUs (AMD EPYC), summing to 2.3 min.", "Together these used 3.6 vCPU-hours.", "These runs were for 3 cuts of its faces together."]}}